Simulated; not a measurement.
{"formula": "CePd5Ge3", "space_group": "Pnma", "property": "magnetic ground state among collinear orders", "method": {"name": "r²SCAN", "program": "dft", "known_error": "On compounds of Ce, Yb and the actinides in our tests, it told rightly whether a magnet has a net moment or is an antiferromagnet in 29 of 41, and gave moments to 30 of 43 that have no magnetic order. Its competing phases and elements may have used any of our builds. Put on one zero, their energies agreed within 0.13 meV per atom in nine of ten, but about one magnetic run in fifty ended in another state."}, "notes": ["The moments are spins alone, and a site's is that within a sphere whose radius is about 0.4 of its atom's shortest bond.", "The polarisation is averaged over about 0.1 eV.", "r²SCAN leaves the 4f electron of trivalent Ce at the Fermi level, which can make an insulator a metal. A partly filled 4f shell has several states in r²SCAN, and a calculation can end in one that is up to 0.1 eV per atom above the lowest.", "r²SCAN can give a metal moments that are too large, or that the real one lacks, and can choose the wrong order.", "The moment on Ce is the spin alone, without the orbital moment, which opposes the spin and is usually larger."], "caution": "Some of these results are doubtful; see the notes after them.", "values": {"magnetic_order": "ferromagnetic", "kind_of_order_is_decided_in_this_method": false, "net_moment_μB_per_formula_unit": 1.05, "magnetisation_T": 0.079, "site_moments_μB": {"Ce": 0.97}, "spin_polarisation_at_fermi_level_percent": 10, "list_of_orders": [{"order": "spins opposed in all of the Ce–Ce pairs at 4.14 Å, half at 5.98 Å and half at 6.49 Å", "energy_meV_per_magnetic_atom": -24}, {"order": "spins opposed in none of the Ce–Ce pairs at 4.14 Å, all at 5.98 Å and none at 6.49 Å", "energy_meV_per_magnetic_atom": -22}, {"order": "spins opposed in none of the Ce–Ce pairs at 4.14 Å, half at 5.98 Å and half at 6.49 Å", "energy_meV_per_magnetic_atom": -22}, {"order": "spins opposed in none of the Ce–Ce pairs at 4.14 Å, all at 5.98 Å and all at 6.49 Å", "energy_meV_per_magnetic_atom": -21}, {"order": "parallel spins", "energy_meV_per_magnetic_atom": 0}]}, "structure": {"cell": {"a": 20.296, "b": 4.138, "c": 7.322}, "sites": [["Ce", "4c", 0.1455, 0.25, 0.1221], ["Pd", "4c", 0.0135, 0.25, 0.3796], ["Pd", "4c", 0.1154, 0.25, 0.6457], ["Pd", "4c", 0.2949, 0.25, 0.9293], ["Pd", "4c", 0.3003, 0.25, 0.3239], ["Pd", "4c", 0.4941, 0.25, 0.6285], ["Ge", "4c", 0.2375, 0.25, 0.6254], ["Ge", "4c", 0.4151, 0.25, 0.907], ["Ge", "4c", 0.4245, 0.25, 0.3492]], "relaxed_in": "r²SCAN", "starting_structure": "a calculated one from the Materials Project"}, "ground_state": {"method": "r²SCAN", "program": "dft", "energy_above_hull_meV_per_atom": 0}, "notes_on_the_results": {"notes": ["By their coarse meshes of k-points, the list's energies can be several meV off.", "The magnetic order is undecided, since the runs disagree on how the lowest states rank. One of them has a net moment of 0.5 μB per formula unit, and the values are for another.", "This is the lowest state found from ten collinear starts. The list's distances and energies, per Ce, are from rougher runs with fewer k-points, on the structure relaxed from parallel spins. With the two compared states relaxed and with the full k-points, the best other state lies 1.5 meV per Ce higher. The list leaves out further states, from −2.0 up.", "The rougher runs and the final ones disagree by far more than their k-points explain, so they probably reached different fillings of the orbitals. So the differences from parallel spins in the list aren't couplings of the spins, and the order is in doubt."]}}